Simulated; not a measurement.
{"step": "RuH2(PF3)4* → RuH(PF3)4* + H*", "covered_by": "CH3CH(CH2)CH3*, 3 in the cell, or 1.9 a nm²", "abbreviations": {"CH3CH(CH2)CH3": "isobutyl, C4H9"}, "face": "RuAl(100)", "about": "Part of a network of reactions for the thermal atomic layer deposition of RuAl on itself. The slab was cut from the crystal at rev-vdW-DF2's lattice (a = 2.993 Å), and is 8.8 Å thick, with its lowest 57% of atoms held and Al outermost. In rev-vdW-DF2 it had the lowest surface energy of 8 endings of 5 low-index faces that aren't polar, each in its smallest cell, at chemical potentials midway between those of the film's equilibria with its two neighbouring solids. In rev-vdW-DF2's tests of this slab with Cl, CO and an adatom, a finer k-mesh than the energies' moved an energy of adsorption by up to 0.02 eV (0.9%), a wider cell (where the site was the same) by 0.02 eV (0.9%), and more held layers by 0.02 eV (1.2%), where the percentages are of those energies' mean size.", "method": "Plane-wave PAW DFT in our DFT code. rev-vdW-DF2 made the structures and vibrations, from starts that learned potentials proposed, and r²SCAN+rVV10, optB88-vdW and RPBE are single points on those structures. optB88-vdW is close kin to rev-vdW-DF2, so their agreement shows little. RPBE has no dispersion, so it binds large fragments too weakly, to the slab and to each other. A star marks what is adsorbed. Energies are electronic, with no zero-point energy unless they say so. PET-MAD ran with D3 dispersion. The slab is Al72Ru54, with its lowest 72 atoms held, in a cell of 1.61 nm² by 27.5 Å, with a dipole correction. Its k-mesh is 2×2 shifted for structures and 3×3 for energies, which are extrapolated from a Gaussian smearing of 0.2 eV. Each energy had a search for lower electronic states. rev-vdW-DF2's also tested for a magnet, and the other methods have spin only where it found one. In a bond or a structure the slab's atoms are marked (s) and the layer's (l), and z is from the slab's highest atom under the layer alone. Atoms count as bonded within 1.22 times the sum of their covalent radii plus 0.1 Å, and hollows of different stacking aren't told apart. Wavenumbers are with the slab held still, so by the reduced mass the stretch of a bond to one of its atoms is too low, by up to about half where that atom is much the lighter. The layer is held still too, so the stretch of a heavy atom's bond to one of its light atoms can be several times too low. The layer's copies are spectators, and whatever the equation names is added to them. Every structure has that same count, which stay whole on the slab but are arranged anew, and its energy is taken against the layer alone, as its own search arranged it, which needn't be the lowest way. What is added can squeeze the spectators into the rest of a small cell, which can cost more than on a wide face at this coverage. Only a metal atom that is added, bare or in a complex, may bond to spectators, and not if one of its ligands is their like. Any other bond to one counts as another species, and so as another step. Whether such a layer would form, or last at a process's temperature, isn't tested here. Each reactant and product is at its lowest found, in a cell of its own with the whole layer. But RuH2(PF3)4* was sought by landing the free molecule, so a lower form may lie behind a barrier. A path may pass through such a form, and the values still count from the given one.", "the_layer_alone_in_rev-vdW-DF2": {"copies_by_their_bonds": {"C to 1 Al": 3}}, "search": "The learned potential PET-MAD began 18 scans and 40 guesses with the bonds half made, tried tops in 80 further arrangements of the spectators, and refined the lowest. DFT tried 4 of its lowest paths, and a lower one may exist. Moves between sites, of the spectators too, are taken to be faster than the step.", "known_errors": ["Against 15 barriers of small molecules on Ru, Rh, Ir and NiAl, derived from measurements (three are those of functionals that match molecular beams, one of them RPBE), the mean absolute error was 0.41 eV (46% of the mean size) in rev-vdW-DF2, 0.50 (55%) in r²SCAN+rVV10, 0.35 (39%) in optB88-vdW and 0.16 (18%) in RPBE. On average rev-vdW-DF2 put the 7 from the gas 0.56 eV (77%) too low, the 5 splittings on the surface 0.29 eV (31%) too low and the 3 recombinations 0.28 eV (22%) too high. In rev-vdW-DF2, 29 differences between them of over 0.2 eV (0.87 on average) were 58% off, and 86% had the right sign. So rev-vdW-DF2 missed our pass mark (0.2 eV and 25%, with differences under 50% off and 85% right in sign). RPBE met it. Trends between faces are barely tested. No measured case had a halogen, a precursor or a large ligand, or was on Mo or a silicide.", "In all 26 whole reactions that were checked against tabulated enthalpies (of metal halides, carbonyls and RuO₄), all four methods put the way from the gaseous precursor to the film too far uphill, by a mean 1.6 to 1.9 eV a molecule (47% to 57% of the mean size). Their spread doesn't show this error, and how it's shared among the steps is unknown.", "That check is of clean faces. Among spectators only two values were checked, water's binding among O on Ru and CO's barrier to burning among O on Rh (with 0.44 of a layer, against the measured 0.5), and the mean absolute error was 0.18 eV (20% of the mean size) in rev-vdW-DF2, 0.33 (37%) in r²SCAN+rVV10, 0.18 (21%) in optB88-vdW and 0.27 (30%) in RPBE. These are too few for a pass.", "A lower arrangement may exist. A fragment that is no step's reactant has seldom had such a start.", "Of 161 random states and tops on covered faces, a search twice as long from another seed found one lower by over 0.1 eV for 29 (18%), by 1.12 eV at most, and only a higher one for 25. It found one for 1 of the 2 that had none.", "In 14 random cases with no spin in the narrower cells, VASP's r²SCAN+rVV10 gave the saddles' heights over their two ends within 0.008 eV of this program's on average (1.0% of their mean size), and 0.04 eV at worst."], "outcome": "On the lowest proposed path DFT found no saddle, and its start relaxed straight to the products. The top is no stationary point: DFT relaxed it with its reacting coordinates held where PET-MAD's path was highest, and with springs on any other bond within the adsorbate that was about to part. Its distances from the slab were held too, as a first relaxation slid away from that point or was otherwise unsound.", "in_rev-vdW-DF2": {"apart": {"RuH2(PF3)4*": "no bond to the slab"}, "along_the_path": {"top": {"eV_against_the_top_on_the_structures_mesh": 0.0, "parting_Ru1–H18_Å": 2.31, "bonded": "F to 1 Al (×3); H to 1 Al (×2)"}, "after": {"eV_against_the_top_on_the_structures_mesh": -0.73, "parting_Ru1–H18_Å": 3.66, "bonded": "F to 1 Al (×2); H to 1 Al (×2)"}}, "at_the_top": {"bonds_to_the_slab_Å": {"F10–Al(s)": [2.02], "F12–Al(s)": [2.03], "F14–Al(s)": [2.12], "H18–Al(s)": [1.7], "H19–Al(s)": [1.94]}, "own_bonds_Å": {"Ru1–P3": 2.18, "F2–P3": 1.58, "P3–F4": 1.58, "P3–F5": 1.59, "Ru1–P7": 2.25, "F6–P7": 1.57, "P7–F8": 1.58, "P7–F9": 1.58, "Ru1–P11": 2.25, "F10–P11": 2.1, "P11–F12": 1.75, "P11–F13": 1.58, "Ru1–P15": 2.24, "F14–P15": 1.68, "P15–F16": 1.57, "P15–F17": 1.62, "Ru1–H19": 1.73}, "bader_charge_e": -2.17, "bader_charges_e": {"Ru1": 0.09, "F2": -0.79, "P3": 2.4, "F4": -0.79, "F5": -0.81, "F6": -0.79, "P7": 2.37, "F8": -0.79, "F9": -0.79, "F10": -0.82, "P11": 1.59, "F12": -0.86, "F13": -0.79, "F14": -0.87, "P15": 2.19, "F16": -0.79, "F17": -0.82}, "work_function_eV": {"the_layer_alone": 3.76, "with_it": 4.23}, "wavenumbers_cm-1": "191i 33i 20 24 28 29 38 42 47 51 68 72 82 99 103 127 137 158 174 187 192 200 204 206 214 224 267 277 293 301 336 340 351 354 356 362 390 428 453 464 479 499 556 615 670 690 744 790 797 810 816 826 831 850 863 1286 1496", "to_the_nearest_spectators_Å": ["F10–H(l) 2.46", "F17–H(l) 2.49", "F14–H(l) 2.69"], "structure_Å": "Ru1 0.00 0.00 3.10; F2 -1.15 -2.09 5.33; P3 -1.55 -1.06 4.20; F4 -2.66 -0.29 5.02; F5 -2.52 -2.01 3.38; F6 0.39 2.20 5.59; P7 1.13 1.14 4.69; F8 1.91 0.35 5.81; F9 2.32 2.06 4.21; F10 -1.27 3.75 1.73; P11 -1.19 1.86 2.65; F12 -2.68 1.54 1.77; F13 -1.99 2.55 3.83; F14 1.28 -2.76 1.81; P15 1.62 -1.54 2.92; F16 1.99 -2.54 4.07; F17 3.14 -1.31 2.41; H18 1.34 1.12 1.58; H19 -0.75 -0.74 1.73; Al(s) -0.85 3.62 -0.24; Al(s) -2.88 1.55 -0.25; Al(s) 1.31 -2.75 -0.31; Al(s) 1.33 1.41 -0.09; Al(s) -0.77 -0.64 -0.20; H(l) -3.19 5.07 2.52; H(l) 4.90 0.44 2.21; H(l) 2.60 -5.01 2.46"}}, "notes": ["On the clean face's lowest proposed path DFT found no saddle, as it only falls towards the products, so there is no top to compare.", "Where a top lies below the reactants or the products, the barrier is only the rise to the higher of those.", "In RPBE the reactant lies above the free molecule at this structure, so barriers and rates from that state mean little there."], "doubts": ["The barrier to getting through the layer from the gas has no estimate here, and may be what limits this step.", "Some of these results are doubtful; see the notes after them."], "notes_on_the_results": {"doubts": ["In rev-vdW-DF2 2 of 6 starts of RuH2(PF3)4* didn't stay as they were. The lowest of those became RuH2(PF2)2(PF3)2* + 2 F*, 4.36 eV below the given state, which may be short-lived."]}, "run_times": ["a search for a fragment's layers with the learned potential PET-MAD (269 atoms): 10,760 s on 16 vCPUs (AMD EPYC).", "anneals by molecular dynamics, and relaxations with a learned potential, and not DFT (165 atoms): 103 s on one shared H100.", "relaxations with a learned potential, and not DFT (165 atoms): 2 s on one shared H100.", "rev-vdW-DF2 relaxation of a slab in our DFT code, 4 runs (165 atoms): 365 to 1,271 s each on 16 vCPUs (AMD EPYC, Intel Xeon).", "rev-vdW-DF2 single point on a slab in our DFT code, with a search for lower electronic states, 3 runs (165 to 184 atoms): 56 to 512 s each on 16 vCPUs (AMD EPYC, Intel Xeon).", "a search for a fragment's poses with the learned potential PET-MAD (145 atoms): 1,086 s on 16 vCPUs (AMD EPYC).", "a search for a step's saddles with the learned potential PET-MAD, 2 runs (145 to 184 atoms): 2,873 to 4,267 s each on 16 vCPUs (AMD EPYC, Intel Xeon).", "a search for a fragment's poses among spectators with the learned potential PET-MAD (184 atoms): 713 s on 16 vCPUs (Intel Xeon).", "rev-vdW-DF2 search for a saddle and its ends in our DFT code, with the learned potential PET-MAD choosing the steps, 2 runs (184 atoms): 4,500 to 8,638 s each on 16 vCPUs (AMD EPYC).", "r²SCAN+rVV10 single point on a slab in our DFT code, with a search for lower electronic states, 2 runs (165 to 184 atoms): 255 to 439 s each on 16 vCPUs (AMD EPYC, Intel Xeon).", "optB88-vdW single point on a slab in our DFT code, with a search for lower electronic states, 2 runs (165 to 184 atoms): 126 to 164 s each on 16 vCPUs (AMD EPYC, Intel Xeon).", "RPBE single point on a slab in our DFT code, with a search for lower electronic states, 2 runs (165 to 184 atoms): 69 to 97 s each on 16 vCPUs (AMD EPYC).", "rev-vdW-DF2 relaxation of a held top in our DFT code, with the learned potential PET-MAD choosing the steps, 2 runs (184 atoms): 277 to 435 s each on 16 vCPUs (AMD EPYC, Intel Xeon).", "rev-vdW-DF2 force constants of an adsorbate by finite differences in our DFT code, 4 runs (184 atoms): 572 to 1,805 s each on 16 vCPUs (AMD EPYC, Intel Xeon)."]}